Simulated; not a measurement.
{"formula": "MgWO4", "space_group": "P2/c", "property": "point defect", "of": {"defect": "Li on Mg's site"}, "method": {"name": "HSE06 supercell at one k-point, with the atoms held where r²SCAN left them after a search in PBEsol, and corrected for its size", "program": "VASP 6.6.1, with our DFT code for the band gap and the permittivities, and pydefect 0.10.1 for the correction", "known_error": "Only two deep acceptors' levels were checked, which were 0.06 and 0.13 eV deeper than measured; it binds localised holes less deeply than our study in r²SCAN, by up to 2 eV in the widest gaps."}, "notes": ["Charges from +3 to −1 were calculated, in a supercell of 96 atoms whose images lie 11.0 Å apart. There, at one mean-value k-point, away from Γ, VASP relaxed 13 defect structures with PBEsol, and then, with r²SCAN, the best at each charge that the defect held. A relaxation stops, often at its first step in the second functional, once it is predicted to gain under 4 meV more in the first or 8 meV in the second, and that gain is counted. One that runs out of steps may have up to 50 meV left. The size correction (after Kumagai and Oba) uses a static permittivity of 10.9 to 18.2 by axis.", "This Li has no valence electron left to give once the defect's charge is −1, so at +1 the further holes are on the host's atoms, some of which may have formed a new bond. Only the nearest neighbours are listed, so longer bonds may be left out.", "The remaining notes are on the crystal's structure and ground state.", "In a wide-gap oxide of Ti, V, Nb, Ta, Mo or W, the gap in r²SCAN is typically 0 to 15% below the measured edge of absorption, by our tests."], "caution": "Some of these results are doubtful; see the notes after them.", "structure": {"cell": {"a": 4.685, "b": 5.687, "c": 4.923, "beta": 90.5}, "sites": [["Mg", "2e", 0, 0.1713, 0.25], ["W", "2f", 0.5, 0.6827, 0.25], ["O", "4g", 0.243, 0.1229, 0.5995], ["O", "4g", 0.284, 0.3926, 0.0633]], "relaxed_in": "r²SCAN", "starting_structure": "a measured one from the Crystallography Open Database"}, "values": {"host_band_gap_eV": 4.85, "stable_charges": [1, 0, -1], "further_charges_may_be_stable": true, "transition_levels": [{"charges": "+1/0", "above_valence_band_eV": 0.26, "below_conduction_band_eV": 4.59}, {"charges": "0/-1", "above_valence_band_eV": 0.78, "below_conduction_band_eV": 4.07}]}, "ground_state": {"method": "r²SCAN", "program": "our DFT code", "energy_above_hull_meV_per_atom": 0, "magnetic_order": "none"}, "notes_on_the_results": {"notes": ["VASP then ran HSE06 on three of the defect's structures and on the perfect cell, with the atoms held. Those are the states that were stable in r²SCAN or might become so, and the hybrid hasn't tested any other charge. The valence-band top is the perfect cell's highest level, moved by r²SCAN's step from its k-point to the true top, and the gap of 4.8 eV is HSE06's by our DFT code. These values leave out spin–orbit coupling, which narrows the ground state's gap by 0.02 eV.", "As the Fermi level rises through the gap, the defect's charge goes from +1 to 0, then −1. (+1/0) lies 0.26 eV above the valence-band top and 4.59 eV below the conduction-band bottom. (0/−1) lies 0.78 eV above the valence-band top and 4.07 eV below the conduction-band bottom.", "Counting from the valence-band top, the study from r²SCAN's energies, in the same gap, has (0/−1) at 1.06 eV. That study's energy at a charge of 0 isn't plain r²SCAN's, whose self-interaction tends to spread a carrier. The trapped hole's energy is taken from its orbital, as calculated in the same structure without that carrier.", "At a charge of −1, it has 6 O at 2.06 to 2.23 Å, where Mg had 6 O at 2.05 to 2.16 Å. At a charge of 0, with one unpaired electron and 69% of the atoms' spin on one O, it has 5 O at 2.00 to 2.25 Å, where Mg had 6 O at 2.05 to 2.16 Å (of which 1 O is now 2.45 Å away). At a charge of +1, it has 6 O at 2.01 to 2.24 Å, where Mg had 6 O at 2.05 to 2.16 Å, and one O atom has moved 1.2 Å off its site.", "At a charge of +1, HSE06 leaves a force of 1.1 eV/Å, net of any in the perfect cell, on an atom, so that state might gain up to some tenths of an eV by relaxing. With self-interaction taken out, the study in r²SCAN traps a hole 1.06 eV from the valence-band top, at a charge of 0. Methods can differ by half an eV or more on such a carrier, even on one structure.", "No starting structure put a second hole into the first one's distortion, so a state with two may lie lower than any here, which would deepen its level or add one.", "In the study in r²SCAN, the last hole at a charge of +1 is bound hardly more deeply, if at all, than one that traps itself in the perfect crystal, which gains 0.71 eV with its self-interaction avoided. So it may belong or pass to the host, and that charge may not be stable. In such a compound of W, HSE06's gap may be too wide as well as too narrow, and the levels' depths err with it.", "The remaining notes are on the crystal's structure and ground state.", "Only estimates put some other structures of this formula higher, so one may still be lower. They rest partly on a stored DFT result in our DFT code's r²SCAN, and partly on a structure that a learned potential relaxed, and DFT didn't."]}, "run_times": {"this_property": ["Our DFT code, r²SCAN single point (12 atoms, 72 k-points): 5 s on 4 vCPUs (AMD EPYC).", "Our DFT code, HSE06 single point with band energies (12 atoms, 48 k-points, bands at 4 k-points): 36 s on 16 vCPUs (AMD EPYC).", "Our DFT code, r²SCAN single point with band energies (12 atoms, 160 k-points, bands at 4 k-points): 8 s on 4 vCPUs (AMD EPYC).", "Our DFT code, r²SCAN DFPT Γ-point phonons, permittivity and Born charges with their ground state (12 atoms, 72 k-points, further k-points of its own for the field's response): 18 s on 16 vCPUs (AMD EPYC).", "pydefect, finite-size charge corrections, 24 runs: 2 to 5 s each on 4 vCPUs, summing to 63 s.", "Its runs, timed or not, include those on the perfect crystal, and the semilocal search for the defect's structures."]}}